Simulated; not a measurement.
{"formula": "C6H10Cl2N2", "space_group": "C2/c", "property": "relaxed structure and formation energy", "method": {"name": "r²SCAN+rVV10", "program": "dft", "known_error": "On molecular and organic crystals with hydrogen in our tests, none with a Hubbard U, it put 14 formation energies 0.1 eV per atom below their measured enthalpies, and made volumes 5% too small, on average. Its competing phases and elements may have used any of our builds. Put on one zero, their energies agreed within 0.13 meV per atom in nine of ten, but about one magnetic run in fifty ended in another state."}, "notes": ["The hull is built from a list of measured and predicted phases of these elements, in the same method. Most of those were relaxed by a learned potential and then loosely by DFT, which in a few left the potential's cell as it was.", "The formation energy leaves out zero-point energy, which matters with so much hydrogen, and in our tests those of compounds rich in N–H bonds lay 0.06 to 0.19 eV per atom below their measured enthalpies.", "The cohesive energy is relative to free atoms, and not to free molecules.", "An organic compound can lie far above the hull and still keep, since its bonds change only over high barriers.", "The groups are judged by their atoms' distances, and leave out bonds to metals.", "A label such as C1 counts that element's sites, in the structure's order.", "The formation energy is relative to graphite, H₂ molecules, N₂ molecules and Cl₂ molecules.", "In a crystal of molecules, the gap in r²SCAN+rVV10 was typically 35 to 45% narrower than by G₀W₀ in our tests."], "values": {"formation_energy_eV_per_atom": -0.293, "energy_above_hull_meV_per_atom": 163, "cohesive_energy_eV_per_atom": 4.38, "band_gap_eV": 4.48, "gap_is_direct": false, "least_direct_gap_eV": 4.52, "density_g_per_cm3": 1.49, "volume_Å3_per_atom": 10.09, "magnetic_order": "none", "covalent_groups_of_non_metals_per_formula_unit": {"C6H10N2": 1}, "dimensions_of_bonding": 0, "is_polar": false, "nearest_neighbours_Å": {"H–N": 1.05, "C–H": 1.08, "C–C": 1.39, "H–Cl": 2.06}, "neighbours": {"C1 and C3": "1 H at 1.08 Å and 2 C at 1.39 Å (C–C–C 119 to 120°)", "C2": "2 C at 1.39 Å and 1 N at 1.45 Å", "H1, H4 and H5": "1 N at 1.05 Å, facing 1 Cl at 2.06 to 2.08 Å (N–H···Cl 155 to 168°)", "H2 and H3": "1 C at 1.08 Å", "N": "3 H at 1.05 Å and 1 C at 1.45 Å", "Cl": "3 H (1 at 2.06, 1 at 2.07 and 1 at 2.08 Å)"}, "lowest_mixture_of_other_formulas": [{"formula": "NH4Cl", "space_group": "P-43m", "share_of_atoms": 0.6, "formation_energy_eV_per_atom": -0.706, "structure_is_from": "the Materials Project"}, {"formula": "C", "share_of_atoms": 0.275}, {"formula": "CH4", "space_group": "I-43m", "share_of_atoms": 0.125, "formation_energy_eV_per_atom": -0.258, "structure_is_from": "the Materials Project"}], "energy_above_that_mixture_meV_per_atom": 163}, "measured": ["Measured at 100 K: a = 7.318 Å, b = 14.549 Å, c = 7.859 Å and β = 94.79° (Chemical Communications, 2006; COD 7101064). The relaxed volume is 3.2% smaller. In the measured cell, the relaxed fractional coordinates put every atom but H within 0.07 Å of its measured place, and every H within 0.21 Å. A measured place of H is often rough, above all where it was found with X-rays, which hardly see H and put it too near the atom that it is bonded to.", "Measured: volume 10.42 Å³/atom (100 K, diffraction)."], "structure": {"cell": {"a": 7.238, "b": 14.364, "c": 7.801, "beta": 95.75}, "sites": [["C", "8f", 0.0887, 0.4085, 0.2235], ["C", "8f", 0.089, 0.4246, 0.7235], ["C", "8f", 0.1785, 0.4921, 0.1973], ["H", "8f", 0.1034, 0.2832, 0.6506], ["H", "8f", 0.1591, 0.344, 0.2004], ["H", "8f", 0.1829, 0.0079, 0.8442], ["H", "8f", 0.2093, 0.1539, 0.382], ["H", "8f", 0.2613, 0.3181, 0.8182], ["N", "8f", 0.1872, 0.3381, 0.7015], ["Cl", "8f", 0.0233, 0.1738, 0.9858]], "relaxed_in": "r²SCAN+rVV10", "before_relaxation": {"source": "a measured one from the Crystallography Open Database", "space_group": "C2/c", "cell": {"a": 7.318, "b": 14.549, "c": 7.859, "beta": 94.79}, "sites": [["C", "8f", 0.0885, 0.4131, 0.2238], ["C", "8f", 0.0891, 0.422, 0.7246], ["C", "8f", 0.1785, 0.4957, 0.1986], ["H", "8f", 0.1081, 0.2915, 0.6619], ["H", "8f", 0.1483, 0.3564, 0.2052], ["H", "8f", 0.2002, 0.0043, 0.8361], ["H", "8f", 0.2242, 0.1558, 0.3703], ["H", "8f", 0.2421, 0.3172, 0.8067], ["N", "8f", 0.1882, 0.3355, 0.7038], ["Cl", "8f", 0.0244, 0.1757, 0.9874]]}}, "notes_on_the_results": {"notes": ["DFT reaches this structure both by itself and after a learned potential has taken the relaxation's first steps. No distortion of lower symmetry was looked for, except any that an order of spins or orbitals brings, so the crystal may be unstable against one.", "The strongest bonds, judged by their lengths, form separate C₆H₁₀N₂ groups and single Cl atoms, and the shortest contact between those is H–Cl at 2.06 Å. Between atoms other than H it is N–Cl at 3.06 Å.", "Another structure of this formula, a measured one (COD 7101077) in space group P-1, made of separate Cl and C₆H₁₀N₂ groups whose atoms are bonded differently, lies 16 meV per atom below the crystal. That structure has a formation energy of −0.309 eV per atom and 9.6 Å³ per atom, and is listed with 20 atoms in its primitive cell. On its own mesh of k-points, that structure's gap is 4.2 eV in r²SCAN+rVV10.", "The relaxed crystal is itself among the listed phases, and the Materials Project or the COD lists a sample in its space group.", "No moments survive from a start with parallel spins.", "The band gap is indirect, from a point near k = (0.38, 0, 0.02) to a point near k = (0.35, 1, 0.03). At their nearest, the two edges' k-points lie 0.24 Å⁻¹ apart. The least direct gap lies at a point near k = (0.47, 0.07, 0). Here k is in the reciprocal axes of the conventional cell."]}, "run_times": {"relaxation_and_ground_state": ["The learned potential PET-MAD, first guess at the structure, which DFT may not use (40 atoms): 31 s on 4 vCPUs (AMD EPYC).", "r²SCAN+rVV10 single point, 2 runs (40 atoms, 24 k-points, spin-polarised): 5 s each on 16 vCPUs (AMD EPYC).", "r²SCAN+rVV10 relaxation, 5 runs (40 atoms): from 6 s (96 k-points, 2 steps) to 19 s (24 k-points, 12 steps) on 16 vCPUs, summing to 48 s.", "r²SCAN+rVV10 single point with band energies, 3 runs (40 atoms, 30 k-points): from 7 s (bands at 15 k-points) to 32 s (bands at 69 k-points) on 16 vCPUs (Intel Xeon), summing to 58 s.", "Together these used 33 vCPU-minutes."]}}